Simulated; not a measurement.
{"formula": "Sr2NiSbO6", "space_group": "C2/m", "property": "relaxed structure and formation energy", "method": {"name": "r²SCAN+U (U = 2.4 eV on Ni)", "program": "dft", "known_error": "On oxides and halides with a U in our tests, it missed measured formation enthalpies by 0.03 eV per atom and volumes by 1% on average. Its competing phases and elements may have used one too. Put on one zero, their energies agreed within 0.13 meV per atom in nine of ten, but about one magnetic run in fifty ended in another state."}, "notes": ["A learned potential took the relaxation's first steps, and DFT finished it. No distortion of lower symmetry was looked for, except any that an order of spins or orbitals brings, so the crystal may be unstable against one.", "The values with spin–orbit coupling rest on a further run, with no atom moved and the spins started along c. All the others leave it out.", "The hull is built from a list of measured and predicted phases of these elements, in the same method. Most of those were relaxed by a learned potential and then loosely by DFT, which in a few left the potential's cell as it was.", "The energies of the metals with a U, and of O₂, F₂ and Cl₂, each have a shift that is fitted to measured formation enthalpies.", "A label such as O1 counts that element's sites, in the structure's order.", "The formation energy is relative to fcc Sr (ferromagnetic in r²SCAN, unlike the real metal; the moments lower that metal by about 8 meV per Sr atom), Ni's fitted energy, rhombohedral Sb and O₂'s fitted energy.", "Our list of phases has no other structure of this formula, so none was compared.", "r²SCAN+U can choose the wrong magnetic order, or give one to a crystal that really has none.", "With a U, an order of the d orbitals can distort a crystal far more than it really does."], "caution": "Some of these results are doubtful; see the notes after them.", "values": {"formation_energy_eV_per_atom": -2.202, "energy_above_hull_meV_per_atom": 41, "band_gap_eV": 0.0, "states_at_fermi_level_per_eV_per_atom": 0.02, "unenhanced_sommerfeld_coefficient_mJ_per_K2_per_mol_of_atoms": 0.05, "density_g_per_cm3": 6.15, "volume_Å3_per_atom": 12.2, "magnetic_order": "ferromagnetic", "kind_of_order_is_decided_in_this_method": true, "net_moment_μB_per_formula_unit": 1.0, "formation_energy_with_spin_orbit_eV_per_atom": -2.198, "band_gap_with_spin_orbit_eV": 0.0, "states_at_fermi_level_with_spin_orbit_per_eV_per_atom": 0.02, "dimensions_of_bonding": 3, "is_polar": false, "nearest_neighbours_Å": {"Ni–O": 1.93, "Sb–O": 1.95, "Sr–O": 2.53}, "neighbours": {"Sr": "12 O at 2.53 to 3.04 Å [SrO₁₂ cuboctahedron]", "Ni": "6 O (4 at 1.93 and 2 at 2.12 Å) [NiO₆ octahedron, uneven bonds]", "Sb": "6 O (2 at 1.95 and 4 at 1.99 Å) [SbO₆ octahedron]", "O1": "1 Sb at 1.95 Å, 1 Ni at 2.12 Å (Sb–O–Ni 164°) and 4 Sr (1 at 2.53, 2 at 2.76 and 1 at 3.00 Å)", "O2": "1 Ni at 1.93 Å, 1 Sb at 1.99 Å (Ni–O–Sb 166°) and 4 Sr (2 at 2.61, 1 at 2.96 and 1 at 3.04 Å)"}, "shortest_distances_of_other_pairs_Å": {"Sr–Ni": 3.37, "Sr–Sb": 3.41, "Sr–Sr": 3.83, "Ni–Sb": 3.89}, "lowest_mixture_of_other_formulas": [{"formula": "Sr2Sb2O7", "space_group": "Imma", "share_of_atoms": 0.412, "formation_energy_eV_per_atom": -2.429, "structure_is_from": "the Materials Project"}, {"formula": "SrNiO3", "space_group": "Pnma", "share_of_atoms": 0.25, "formation_energy_eV_per_atom": -1.87, "structure_is_from": "our own calculations"}, {"formula": "Sr6Sb2O11", "space_group": "P1", "share_of_atoms": 0.237, "formation_energy_eV_per_atom": -2.74, "structure_is_by_analogy": true}, {"formula": "NiO", "space_group": "Fm-3m", "share_of_atoms": 0.1, "formation_energy_eV_per_atom": -1.234, "structure_is_from": "the Materials Project"}], "energy_above_that_mixture_meV_per_atom": 41}, "structure": {"cell": {"a": 9.695, "b": 5.475, "c": 5.525, "beta": 123.66}, "sites": [["Sr", "4i", 0.2525, 0, 0.7598], ["Ni", "2a", 0, 0, 0], ["Sb", "2d", 0, 0.5, 0.5], ["O", "4i", 0.2602, 0, 0.3102], ["O", "8j", 0.0299, 0.2466, 0.7842]], "relaxed_in": "r²SCAN+U (U = 2.4 eV on Ni)", "before_relaxation": {"source": "a calculated one from the Open Quantum Materials Database", "space_group": "Fm-3m", "cell": {"a": 7.941}, "sites": [["Sr", "8c", 0.25, 0.25, 0.25], ["Ni", "4a", 0, 0, 0], ["Sb", "4b", 0.5, 0.5, 0.5], ["O", "24e", 0.2515, 0, 0]]}}, "notes_on_the_results": {"notes": ["The states at the Fermi level are averaged over about 0.1 eV. Its bands overlap so little that this average may be what gives it most of them, so they and the Sommerfeld coefficient are only rough.", "The crystal's relaxation began in space group Fm-3m with 10 atoms in the primitive cell, and didn't keep that symmetry.", "Through its 12 O, Sr shares faces with 6 Sr, 4 Ni and 4 Sb, and corners with 12 Sr. Through its 6 O, Ni shares faces with 8 Sr, and corners with 6 Sb. Through its 6 O, Sb shares faces with 8 Sr, and corners with 6 Ni.", "Occupations of the d shells' natural orbitals, out of 1 for each spin, with U = 2.4 eV on Ni: Ni, majority 1.00 × 3, 0.97, 0.70 and minority 1.00 × 3, 0.27, 0.17.", "The electrons with a U may settle in several states, and this is the lowest that a search found in this cell. The orbitals with a U have less symmetry than the starting structure, and the atoms were free to follow.", "Any gap is under 0.05 eV, as the valence and conduction bands touch or nearly do. They are at most 0.01 eV apart.", "With spin–orbit coupling any gap is at most 0.01 eV.", "The crystal comes out as a metal with its U, which suits insulators: a U favours moments, and an order of charges or orbitals that would open a gap can be missed."]}, "run_times": {"relaxation_and_ground_state": ["The learned potential PET-OMat, first guess at the structure, which DFT may not use (10 atoms): 8 s on 4 vCPUs (Intel Xeon).", "r²SCAN+U single point, 21 runs: from 7 s (10 atoms, 6×6×6 k-mesh, light settings) to 24 s (10 atoms, 6×6×6 k-mesh, spin-polarised, light settings) on 4 vCPUs (AMD EPYC), summing to 4.8 min.", "r²SCAN+U single point, 16 runs (spin-polarised): from 10 s (20 atoms, 108 k-points, light settings) to 88 s (40 atoms, 200 k-points) on 16 vCPUs (AMD EPYC), summing to 6.4 min.", "r²SCAN+U search for the lowest filling of the orbitals, 3 runs (10 atoms, spin-polarised, light settings): from 10 s (3×3×3 k-mesh) to 23 s (24 k-points) on 4 vCPUs (AMD EPYC), summing to 44 s.", "r²SCAN+U relaxation, 9 runs (spin-polarised): from 10 s (10 atoms, 7×7×7 k-mesh, 5 steps) to 59 s (40 atoms, 36 k-points, 7 steps) on 16 vCPUs (AMD EPYC), summing to 4.6 min.", "r²SCAN+U single point with band energies, 3 runs (10 atoms, 800 k-points, spin-polarised): from 20 s (bands at 13 k-points) to 44 s (bands at 478 k-points) on 16 vCPUs (AMD EPYC), summing to 84 s.", "r²SCAN+U single point with density of states (10 atoms, 162 k-points, 1,296-point k-mesh for the density of states, spin-polarised): 32 s on 16 vCPUs (AMD EPYC).", "r²SCAN+U+SOC single point with density of states (10 atoms, 162 k-points, 1,296-point k-mesh for the density of states): 3.4 min on 16 vCPUs (AMD EPYC).", "r²SCAN+U+SOC single point with band energies (10 atoms, 162 k-points, bands at 17 k-points): 91 s on 16 vCPUs (AMD EPYC).", "Together these used 5.1 vCPU-hours."]}}